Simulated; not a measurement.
{"formula": "Na4InSbO6", "space_group": "C2", "property": "electric field gradients and quadrupole couplings", "method": {"name": "r²SCAN", "program": "dft", "known_error": "In our tests on 74 crystals, 83 quadrupole couplings of various elements lay typically 10% from the measured ones, and within 25% four times in five, though small ones can be far off."}, "notes": ["The gradients are for atoms at rest. Vzz is the tensor's principal value of largest size. A coupling is the size of eQVzz/h, for the isotope's tabulated quadrupole moment Q (Stone, IAEA, INDC(NDS)-0833, 2021). A site's number counts its element's sites in the structure's order.", "Spin–orbit coupling is left out, which can move the gradients at and beside In and Sb. In our tests it moved some heavy elements' by next to nothing, and Bi's in Bi₂Se₃ by over half.", "The remaining notes are on the crystal's structure and ground state.", "The gap in r²SCAN is typically 20 to 30% too narrow, by our tests."], "caution": "Some of these results are doubtful; see the notes after them.", "values": {"sites": {"Na1": {"Vzz_1e21_V_per_m2": -1.68, "asymmetry": 0.95, "isotope": "23Na", "quadrupole_coupling_size_MHz": 4.22, "highest_NQR_line_MHz": 2.41}, "Na2": {"Vzz_1e21_V_per_m2": -0.74, "asymmetry": 0.41, "isotope": "23Na", "quadrupole_coupling_size_MHz": 1.85, "highest_NQR_line_MHz": 0.951}, "Na3": {"Vzz_1e21_V_per_m2": -1.74, "asymmetry": 0.16, "isotope": "23Na", "quadrupole_coupling_size_MHz": 4.38, "highest_NQR_line_MHz": 2.2}, "Na4": {"Vzz_1e21_V_per_m2": 0.84, "asymmetry": 0.1, "isotope": "23Na", "quadrupole_coupling_size_MHz": 2.12, "highest_NQR_line_MHz": 1.06}, "In": {"Vzz_1e21_V_per_m2": 5.28, "asymmetry": 0.09, "isotope": "115In", "quadrupole_coupling_size_MHz": 98.5, "highest_NQR_line_MHz": 16.4}, "Sb": {"Vzz_1e21_V_per_m2": -2.08, "asymmetry": 0.66, "Vzz_axis": "at 18° to its shortest bond (to O)", "isotope": "121Sb", "quadrupole_coupling_size_MHz": 27.3, "highest_NQR_line_MHz": 7.65}, "O1": {"Vzz_1e21_V_per_m2": 7.58, "asymmetry": 0.8, "isotope": "17O", "quadrupole_coupling_size_MHz": 4.69, "highest_NQR_line_MHz": 1.28}, "O2": {"Vzz_1e21_V_per_m2": 7.93, "asymmetry": 0.75, "isotope": "17O", "quadrupole_coupling_size_MHz": 4.91, "highest_NQR_line_MHz": 1.35}, "O3": {"Vzz_1e21_V_per_m2": 7.68, "asymmetry": 0.77, "isotope": "17O", "quadrupole_coupling_size_MHz": 4.75, "highest_NQR_line_MHz": 1.31}}}, "structure": {"cell": {"a": 5.573, "b": 9.623, "c": 5.735, "beta": 109.36}, "sites": [["Na", "2a", 0, 0, 0], ["Na", "2a", 0, 0.318, 0], ["Na", "2a", 0, 0.6585, 0], ["Na", "2b", 0, 0.1592, 0.5], ["In", "2b", 0, 0.8264, 0.5], ["Sb", "2b", 0, 0.4918, 0.5], ["O", "4c", 0.205, 0.6475, 0.7132], ["O", "4c", 0.2263, 0.4816, 0.2902], ["O", "4c", 0.2379, 0.3484, 0.714]], "relaxed_in": "r²SCAN", "starting_structure": "a guess, made by putting other elements into another crystal's structure, and relaxing or resizing it with learned potentials"}, "ground_state": {"method": "r²SCAN", "program": "dft", "energy_above_hull_meV_per_atom": 0, "magnetic_order": "none"}, "notes_on_the_results": {"notes": ["By Löwdin's projections, Sb's p orbital along the axis of Vzz holds 0.61 electrons, and the two across it 0.62 each on average. These counts move charge from anions to cations, so they compare only between sites with like neighbours, and to about 0.03 electron. In our tests an imbalance of under 0.2 electron followed the gradient poorly.", "Where the asymmetry is near 1, Vzz's sign and axis say little."]}, "run_times": {"this_property": ["r²SCAN single point with electric field gradients (12 atoms, 256 k-points): 37 s on 4 vCPUs (Intel Xeon).", "r²SCAN single point (12 atoms, 256 k-points): 52 s on 4 vCPUs (Intel Xeon).", "Together these used 5.9 vCPU-minutes."]}}